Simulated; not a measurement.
{"formula": "Cu17Mg7O24", "space_group": "Pmm2", "property": "electric field gradients and quadrupole couplings", "method": {"name": "r²SCAN+U (U = 3 eV on Cu)", "program": "dft", "known_error": "In our tests on 74 crystals, none a known magnet or with a U, 83 quadrupole couplings lay typically 10% from the measured ones, but small ones can be far off, and in four salts with nearly degenerate d orbitals Fe's Mössbauer splittings were mostly 1.6 to 3 times too large."}, "notes": ["The gradients are for atoms at rest. Vzz is the tensor's principal value of largest size. A coupling is the size of eQVzz/h, for the isotope's tabulated quadrupole moment Q (Stone, IAEA, INDC(NDS)-0833, 2021). A site's number counts its element's sites in the structure's order.", "The remaining notes are on the crystal's structure and ground state.", "In our tests on ten oxides and oxychlorides of divalent Cu, the gap in r²SCAN with a U missed measured ones by 0.4 eV on average, and was from 1.0 too narrow to 0.4 too wide.", "r²SCAN+U can choose the wrong magnetic order, or give one to a crystal that really has none."], "caution": "Some of these results are doubtful; see the notes after them.", "structure": {"cell": {"a": 7.983, "b": 9.368, "c": 6.37}, "sites": [["Cu", "1a", 0, 0, 0], ["Cu", "2g", 0, 0.3369, 0.0987], ["Cu", "2g", 0, 0.3368, 0.5932], ["Cu", "2h", 0.5, 0.3361, 0.0983], ["Cu", "2h", 0.5, 0.3364, 0.6009], ["Cu", "4i", 0.248, 0.1642, 0.7726], ["Cu", "4i", 0.2498, 0.1642, 0.2739], ["Mg", "1a", 0, 0, 0.499], ["Mg", "1c", 0.5, 0, 0.5007], ["Mg", "1c", 0.5, 0, 1.0007], ["Mg", "2f", 0.2497, 0.5, 0.8707], ["Mg", "2f", 0.2507, 0.5, 0.3702], ["O", "1b", 0, 0.5, 0.4115], ["O", "1b", 0, 0.5, 0.9143], ["O", "1d", 0.5, 0.5, 0.4162], ["O", "1d", 0.5, 0.5, 0.9153], ["O", "2e", 0.2423, 0, 0.9571], ["O", "2e", 0.2504, 0, 0.4564], ["O", "2g", 0, 0.1566, 0.7377], ["O", "2g", 0, 0.1593, 0.2554], ["O", "2h", 0.5, 0.1529, 0.2434], ["O", "2h", 0.5, 0.1525, 0.7487], ["O", "4i", 0.2509, 0.3462, 0.6259], ["O", "4i", 0.2504, 0.3459, 0.1255]], "relaxed_in": "r²SCAN+U (U = 3 eV on Cu)", "starting_structure": "a calculated one from the Materials Project"}, "values": {"sites": {"Cu1": {"Vzz_1e21_V_per_m2": 21.5, "asymmetry": 0.06, "Vzz_axis": "along a (towards a neighbouring O)", "isotope": "63Cu", "quadrupole_coupling_size_MHz": 114, "highest_NQR_line_MHz": 57.2}, "Cu2": {"Vzz_1e21_V_per_m2": -10.7, "asymmetry": 0.13, "Vzz_axis": "at 87° to its shortest bond (to O)", "isotope": "63Cu", "quadrupole_coupling_size_MHz": 56.9, "highest_NQR_line_MHz": 28.5}, "Cu3": {"Vzz_1e21_V_per_m2": -10.7, "asymmetry": 0.1, "Vzz_axis": "at 85° to its shortest bond (to O)", "isotope": "63Cu", "quadrupole_coupling_size_MHz": 56.8, "highest_NQR_line_MHz": 28.4}, "Cu4": {"Vzz_1e21_V_per_m2": -10.6, "asymmetry": 0.14, "Vzz_axis": "at 86° to its shortest bond (to O)", "isotope": "63Cu", "quadrupole_coupling_size_MHz": 56.1, "highest_NQR_line_MHz": 28.2}, "Cu5": {"Vzz_1e21_V_per_m2": -10.7, "asymmetry": 0.12, "Vzz_axis": "at 86° to its shortest bond (to O)", "isotope": "63Cu", "quadrupole_coupling_size_MHz": 56.8, "highest_NQR_line_MHz": 28.5}, "Cu6": {"Vzz_1e21_V_per_m2": -11.2, "asymmetry": 0.11, "Vzz_axis": "at 86° to its shortest bond (to O)", "isotope": "63Cu", "quadrupole_coupling_size_MHz": 59.5, "highest_NQR_line_MHz": 29.8}, "Cu7": {"Vzz_1e21_V_per_m2": -10.6, "asymmetry": 0.15, "Vzz_axis": "at 86° to its shortest bond (to O)", "isotope": "63Cu", "quadrupole_coupling_size_MHz": 56.2, "highest_NQR_line_MHz": 28.2}, "Mg1": {"Vzz_1e21_V_per_m2": -1.59, "asymmetry": 0.11, "isotope": "25Mg", "quadrupole_coupling_size_MHz": 7.66, "highest_NQR_line_MHz": 2.29}, "Mg2": {"Vzz_1e21_V_per_m2": -1.89, "asymmetry": 0.4, "isotope": "25Mg", "quadrupole_coupling_size_MHz": 9.09, "highest_NQR_line_MHz": 2.65}, "Mg3": {"Vzz_1e21_V_per_m2": 0.41, "asymmetry": 0.31, "isotope": "25Mg", "quadrupole_coupling_size_MHz": 1.97, "highest_NQR_line_MHz": 0.58}, "Mg4": {"Vzz_1e21_V_per_m2": -1.78, "asymmetry": 0.34, "isotope": "25Mg", "quadrupole_coupling_size_MHz": 8.57, "highest_NQR_line_MHz": 2.52}, "Mg5": {"Vzz_1e21_V_per_m2": -1.8, "asymmetry": 0.33, "isotope": "25Mg", "quadrupole_coupling_size_MHz": 8.64, "highest_NQR_line_MHz": 2.54}, "O1": {"Vzz_1e21_V_per_m2": -5.83, "asymmetry": 0.53, "isotope": "17O", "quadrupole_coupling_size_MHz": 3.61, "highest_NQR_line_MHz": 1.03}, "O2": {"Vzz_1e21_V_per_m2": -6.04, "asymmetry": 0.55, "isotope": "17O", "quadrupole_coupling_size_MHz": 3.74, "highest_NQR_line_MHz": 1.07}, "O3": {"Vzz_1e21_V_per_m2": -6.21, "asymmetry": 0.51, "isotope": "17O", "quadrupole_coupling_size_MHz": 3.84, "highest_NQR_line_MHz": 1.1}, "O4": {"Vzz_1e21_V_per_m2": -6.14, "asymmetry": 0.52, "isotope": "17O", "quadrupole_coupling_size_MHz": 3.8, "highest_NQR_line_MHz": 1.09}, "O5": {"Vzz_1e21_V_per_m2": -2.97, "asymmetry": 0.38, "isotope": "17O", "quadrupole_coupling_size_MHz": 1.84, "highest_NQR_line_MHz": 0.536}, "O6": {"Vzz_1e21_V_per_m2": -6.15, "asymmetry": 0.53, "isotope": "17O", "quadrupole_coupling_size_MHz": 3.81, "highest_NQR_line_MHz": 1.09}, "O7": {"Vzz_1e21_V_per_m2": -6.5, "asymmetry": 0.63, "isotope": "17O", "quadrupole_coupling_size_MHz": 4.02, "highest_NQR_line_MHz": 1.13}, "O8": {"Vzz_1e21_V_per_m2": 5.17, "asymmetry": 0.69, "isotope": "17O", "quadrupole_coupling_size_MHz": 3.2, "highest_NQR_line_MHz": 0.891}, "O9": {"Vzz_1e21_V_per_m2": 5.7, "asymmetry": 0.94, "isotope": "17O", "quadrupole_coupling_size_MHz": 3.53, "highest_NQR_line_MHz": 0.943}, "O10": {"Vzz_1e21_V_per_m2": 5.82, "asymmetry": 0.99, "isotope": "17O", "quadrupole_coupling_size_MHz": 3.6, "highest_NQR_line_MHz": 0.955}, "O11": {"Vzz_1e21_V_per_m2": -5.81, "asymmetry": 0.97, "isotope": "17O", "quadrupole_coupling_size_MHz": 3.6, "highest_NQR_line_MHz": 0.957}, "O12": {"Vzz_1e21_V_per_m2": 5.8, "asymmetry": 0.98, "isotope": "17O", "quadrupole_coupling_size_MHz": 3.59, "highest_NQR_line_MHz": 0.953}}}, "ground_state": {"method": "r²SCAN+U", "program": "dft", "energy_above_hull_meV_per_atom": 27, "magnetic_order": "ferrimagnetic"}, "notes_on_the_results": {"notes": ["By Löwdin's projections, Cu1's d orbitals hold 9.27 electrons, and dxy + dx²−y² − (dxz + dyz)/2 − dz² is +0.69, with z along the axis of Vzz; Cu2's d orbitals hold 9.33 electrons, and dxy + dx²−y² − (dxz + dyz)/2 − dz² is −0.59, with z along the axis of Vzz; Cu6's d orbitals hold 9.32 electrons, and dxy + dx²−y² − (dxz + dyz)/2 − dz² is −0.59, with z along the axis of Vzz. These counts move charge from anions to cations, so they compare only between sites with like neighbours, and to about 0.03 electron. A positive imbalance makes Vzz more positive, but uneven p orbitals, which aren't counted, often outweigh it.", "The gradients are those of the magnetic state, whose order, uneven filling of the orbitals or slight distortion can give a site a gradient or an asymmetry that the structure's symmetry forbids. Where it makes a site's atoms differ, the largest is given. Vzz runs from −2.97 to −2.73 at O5. An NQR line leaves out the hyperfine field of that order, which would split it.", "Where the asymmetry is near 1, Vzz's sign and axis say little.", "The remaining notes are on the crystal's structure and ground state.", "The electrons with a U may settle in several states, and this is the lowest that a search found in this cell."]}, "run_times": {"this_property": ["r²SCAN+U single point with electric field gradients (48 atoms, 96 k-points, spin-polarised): 6.0 min on 16 vCPUs (AMD EPYC).", "r²SCAN+U single point (48 atoms, 96 k-points, spin-polarised): 6.4 min on 16 vCPUs (AMD EPYC).", "Together these used 3.3 vCPU-hours."]}}